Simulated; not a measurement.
{"formula": "TiBe12", "space_group": "I4/mmm", "property": "relaxed structure and ground state", "method": {"name": "r²SCAN+D3", "program": "dft", "in_general": "The crystal is relaxed with density functional theory in a plane-wave PAW code, using r²SCAN+D3, with spin. That is r²SCAN, a meta-GGA functional, with the D3(BJ) correction for dispersion forces. DFT starts from a learned potential's guess (PET-MAD or PET-OMat) where that lies near the starting structure, and from the starting structure too where the guess goes far. A few collinear magnetic orders are tried wherever a moment survives, and the relaxation keeps the starting symmetry unless such an order lowers it. All this is at 0 K, for perfectly ordered crystals, without zero-point energy, spin–orbit coupling or a Hubbard U. D3 adds an attraction between pairs of atoms, whose strength goes by their elements and their numbers of neighbours. It is used with Becke–Johnson damping and without its three-body term. D4 has one, but its pair terms differ too, since they depend on charges and have other fitted numbers. In the binding between layers, chains or molecules, that difference outweighed the triples in about half of 38 crystals that we compared. For some elements the pairs' strength can change abruptly with the number of neighbours, which put steps of up to 75 meV per atom in the energies of their measured crystals as we scaled the cells. Such steps turned up with Cr, Mn, Fe, Co, Ni, Ge, Mo, Tc, Ru, Pd, In, Sn, W, Re, Tl and Pb, though seldom with some of them."}, "structure": {"cell": {"a": 7.257, "c": 4.114}, "sites": [["Ti", "2a", 0, 0, 0], ["Be", "8f", 0.25, 0.25, 0.25], ["Be", "8i", 0.3515, 0, 0], ["Be", "8j", 0.2829, 0.5, 0]], "relaxed_in": "r²SCAN+D3", "starting_structure": "a calculated one from the Materials Project", "before_relaxation": {"space_group": "I4/mmm", "cell": {"a": 7.325, "c": 4.164}, "sites": [["Ti", "2a", 0, 0, 0], ["Be", "8f", 0.25, 0.25, 0.25], ["Be", "8i", 0.3508, 0, 0], ["Be", "8j", 0.2829, 0.5, 0]]}}, "values": {"volume_Å3_per_atom": 8.33, "density_g_per_cm3": 2.39, "formation_energy_eV_per_atom": -0.157, "band_gap_eV": 0.0, "magnetic_order": "none"}, "notes_on_the_results": {"notes": ["Relaxed TiBe₁₂: space group I4/mmm, 13 atoms in the primitive cell, 8.33 Å³ per atom, 2.39 g/cm³", "Neighbours: Ti has 20 Be (4 at 2.55, 8 at 2.59 and 8 at 2.76 Å). Be1 has 10 Be (2 at 2.06, 4 at 2.10 and 4 at 2.21 Å) and 2 Ti at 2.76 Å [icosahedron]. Be2 has 13 Be at 2.16 to 2.56 Å and 1 Ti at 2.55 Å. Be3 has 10 Be at 2.10 to 2.32 Å and 2 Ti at 2.59 Å [distorted icosahedron].", "Formation energy: −0.157 eV per atom, from ω-Ti (space group P6/mmm; r²SCAN+D3 puts this form 22 meV per atom lower than hcp Ti) and hcp Be (space group P6_3/mmc).", "Magnetism: no moments. No lower state came from starting with parallel or opposed spins.", "Band gap (r²SCAN+D3): none, so it is a metal. The density of states at the Fermi level, averaged over about 0.1 eV, is 0.21 per eV per atom."]}, "run_times": {"this_calculation": ["r²SCAN+D3 single point, 6 runs (13 atoms): from 5 s (864 k-points) to 29 s (320 k-points, spin-polarised, light settings) on 4 vCPUs, summing to 2.0 min.", "r²SCAN+D3 single point, 3 runs (26 atoms, spin-polarised, light settings): from 5 s (180 k-points) to 11 s (160 k-points) on 16 vCPUs (AMD EPYC), summing to 23 s.", "r²SCAN+D3 relaxation, 2 runs (13 atoms, 6 steps): 4 s (360 k-points) and 12 s (864 k-points) on 16 vCPUs.", "r²SCAN+D3 single point with band energies (13 atoms, 384 k-points, bands at 195 k-points): 4 s on 16 vCPUs (AMD EPYC).", "s-dftd3, D3 dispersion energies at several volumes (13 atoms): 1 s on 4 vCPUs (AMD EPYC).", "Together these used 20 vCPU-minutes."]}}